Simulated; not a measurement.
{"formula": "Ba3MgAu3", "space_group": "C2/m", "property": "plasma frequency and Fermi velocity", "method": {"name": "r²SCAN", "program": "The DFT code and BoltzTraP2 26.3.1", "known_error": "In our tests on 28 metals, its plasma frequencies missed the measured ones by 13% in the median and were mostly too high, most of all in the magnets Fe and FeSn, at 1.7 and 2.6 times the measured."}, "notes": ["BoltzTraP2 interpolated the bands from 7922 irreducible k-points. The sums over the Fermi surface are at 300 K, without spin–orbit coupling. The plasma frequency is Drude's, unscreened. All electrons are taken to have one mean free path λ, which isn't calculated. Correlations that make electrons heavier are left out."], "values": {"plasma_frequency_eV": 2.46, "rms_fermi_velocity_1e5_m_per_s": 3.39, "resistivity_times_mean_free_path_1e-16_ohm_m2": 30.2, "lowest_plasma_frequency_eV": 2.24, "highest_plasma_frequency_eV": 2.63, "resistivity_times_mean_free_path_along_best_axis_1e-16_ohm_m2": 26.9, "resistivity_times_mean_free_path_along_worst_axis_1e-16_ohm_m2": 33.2}, "structure": {"cell": {"a": 12.888, "b": 4.584, "c": 16.326, "beta": 110.98}, "sites": [["Ba", "4i", 0.0162, 0, 0.3818], ["Ba", "4i", 0.0968, 0, 0.9215], ["Ba", "4i", 0.2376, 0, 0.2311], ["Mg", "4i", 0.2594, 0, 0.5813], ["Au", "4i", 0.3665, 0, 0.4559], ["Au", "4i", 0.3875, 0, 0.9227], ["Au", "4i", 0.4511, 0, 0.7571]], "relaxed_in": "r²SCAN", "starting_structure": "a calculated one from the Alexandria database"}, "ground_state": {"method": "r²SCAN", "program": "dft", "energy_above_hull_meV_per_atom": 18, "magnetic_order": "none"}, "notes_on_the_results": {"notes": ["The plasma frequency is 2.63 eV along b, 2.49 at 6° from the normal to the ab plane and 2.24 at 6° from a, with a root mean square of 2.46. On their own k-mesh, these sums have 0.65 states per eV and atom at the Fermi level.", "The resistivity times λ is 26.9 × 10⁻¹⁶ Ω m² along b, 31.1 at 3° from the normal to the ab plane and 33.2 at 3° from a, with a harmonic mean of 30.2."]}, "run_times": {"this_property": ["r²SCAN single point with band energies, 23 runs (14 atoms, 120 k-points): from 14 s (bands at 58 k-points) to 83 s (bands at 880 k-points) on 16 vCPUs (AMD EPYC), summing to 22 min.", "BoltzTraP2, band interpolation and Boltzmann transport, 5 runs (14 atoms): from 2 s (8 bands, 58 irreducible k-points) to 47 s (9 bands, 2,881 irreducible k-points) on 4 vCPUs, summing to 58 s.", "BoltzTraP2, band interpolation and Boltzmann transport (14 atoms, 9 bands, 7,922 irreducible k-points): 3.0 min on 32 vCPUs (AMD EPYC).", "Together these used 7.5 vCPU-hours."]}}